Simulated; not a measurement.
{"formula": "GeSe", "space_group": "R-3m", "property": "optical response and colour of a metal", "method": {"name": "r²SCAN+rVV10", "program": "dft", "known_error": "In our tests on 21 metals, its reflectance near 633 nm missed the measured one by 4 percentage points in the median, but by 19 to 28 in copper, TiN and AuAl₂, and in an earlier test by 38 in VN."}, "notes": ["The spectrum is that of independent particles, without local fields or spin–orbit coupling. The free electrons' damping isn't calculated, but taken as 0.1 eV. The transitions between bands are smeared by 0.1 eV, and their lifetimes, which would smooth peaks and dips, are left out.", "A reflectance is a flat surface's at normal incidence, and the colour is that of its mirror reflection in daylight. They and ε are means over polarisations. The film is free-standing and has that mean ε, and the sunlight is AM1.5G. The sphere is far smaller than the wavelength, and a value for a range is a mean over photon energy.", "Local fields would change ε most for light polarised perpendicular to its layers."], "caution": "Some of these results are doubtful; see the notes after them.", "structure": {"cell": {"a": 3.75, "c": 23.481}, "sites": [["Ge", "6c", 0, 0, 0.2079], ["Se", "6c", 0, 0, 0.4017]], "relaxed_in": "r²SCAN+rVV10", "starting_structure": "a calculated one from the Alexandria database"}, "values": {"unscreened_plasma_energy_of_free_electrons_eV": null, "polarisation_of_plasmon_and_onset": "none, as they are those of the mean ε", "lowest_plasmon_eV": null, "interband_onset_eV": 0.62, "reflectance_percent": {"450 nm": 41, "550 nm": 43, "633 nm": 44, "650 nm": 43}, "permittivity_at_633_nm": {"ε1": 17, "ε2": 11}, "interband_ε2": {"0.5 eV": 0.7, "0.75 eV": 1.5, "1 eV": 3.4, "1.25 eV": 8.9, "1.5 eV": 10, "2 eV": 12, "3 eV": 16, "5 eV": 12}, "colour_CIELAB": {"L*": 71, "a*": 1, "b*": 2, "C*": 2}, "sunlight_absorbed_by_an_opaque_piece_percent": 58, "daylight_through_a_10_nm_film_percent": 29, "width_of_hyperbolic_range_eV": 0.0, "absorption_of_a_small_sphere_in_water_um2_per_um3": {"400 to 700 nm": 6.7, "700 to 1350 nm": 1.7}, "mean_interband_ε2_from_800_to_2500_nm": 5.1}, "ground_state": {"method": "r²SCAN+rVV10", "program": "dft", "energy_above_hull_meV_per_atom": 0, "magnetic_order": "none"}, "notes_on_the_results": {"notes": ["In this method it is a semimetal, whose few free carriers depend on how the Fermi level is smeared. Their plasma energy comes out under 0.1 eV, which is too rough to count as a value, and the plasmon gets none either.", "Up to 8 eV, the mean ε₂ of the transitions between bands has local peaks of 22 at 3.2 eV, 22 at 4.2 eV and 4.6 at 7.5 eV. It first reaches 1 at 0.62 eV.", "At 633 nm, depending on the polarisation, it reflects 45% across c and 40% along c, a contrast of 5 points.", "The absorption of a small sphere of it in water has no strong, clear peak between 0.5 and 5 eV, but rises to 45 μm² per μm³ by 5 eV. The sphere's plasmon needs ε₁ near −3.5 and a small ε₂.", "From 4.04 eV to 4.58 eV, ε₁ is negative for one polarisation and positive for another. But to count as hyperbolic it has to be larger in size than ε₂ in both, and no such range is 0.05 eV wide. Within that stretch it comes nearest at 4.31 eV, where ε is −9.9 + 18i across c and 14 + 25i along c.", "The remaining notes are on the crystal's structure and ground state.", "The ground state's bands, in r²SCAN+rVV10, touch or overlap only slightly, and that functional can close a real gap."]}, "run_times": {"this_property": ["r²SCAN+rVV10 single point with independent-particle optics (4 atoms, 722 k-points, 28 empty bands): 7.1 min on 4 vCPUs (AMD EPYC)."]}}